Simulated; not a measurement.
{"formula": "TbTaO4", "space_group": "C2/c", "property": "point defect", "of": {"defect": "Tb on Ta's site"}, "method": {"name": "r²SCAN supercell at one k-point, searched from several starting structures in PBEsol, corrected for its size, and set against HSE06's band edges, with the 4f electrons of Tb held in the core, as many as Tb³⁺ has", "program": "VASP 6.6.1, with our DFT code for the band edges and the permittivity, and pydefect 0.10.1 for the correction", "known_error": "This sort of defect wasn't checked systematically, but donors' levels deeper than 0.1 eV were 0.4 eV from measured ones on average, and anion vacancies' 0.6 eV; any level at which the 4f shell of Tb gains or loses an electron is missing, and so is any charge that needs one, and localised holes were up to 0.8 eV too deep; formation energies were 0.5 eV off for Schottky and Frenkel pairs, nearly all in halides, and a like calculation of neutral oxygen vacancies was 0.8 eV off."}, "notes": ["Charges from 0 to −2 were calculated, in a supercell of 60 atoms whose images lie 9.9 Å apart. There, at one mean-value k-point, away from Γ, VASP relaxed ten defect structures with PBEsol, and then, with r²SCAN, the best at each charge that the defect held. A relaxation stops, often at its first step in the second functional, once it is predicted to gain under 4 meV more in the first or 8 meV in the second, and that gain is counted. One that runs out of steps may have up to 50 meV left. The size correction (after Kumagai and Oba) uses a static permittivity of 13 to 30 by axis.", "The competing phases have Tb only as trivalent, so a real phase with another valence could raise the defect's least cost.", "This Tb has no valence electron left to give once the defect's charge is −2, so at 0 the further holes are on the host's atoms. Only the nearest neighbours are listed, so longer bonds may be left out. In such a compound of Ta, HSE06's gap may be too wide as well as too narrow, and the levels' depths err with it. The edges' error also passes into the formation energies of charged states, and of those with a shallow or localised carrier.", "The remaining notes are on the crystal's structure and ground state.", "Tb is calculated as trivalent, with its 4f electrons held in the core, so their moment and levels are left out. Its PAW file is pslibrary's, regenerated with an added f projector that was set by agreement with VASP.", "Tb's filled 4f level can really lie above the anions' bands, and narrow the gap greatly.", "The gap in r²SCAN is usually too narrow, unless a real 4f level lies inside it.", "The ground state's values with spin–orbit coupling are our DFT code's without it, plus the changes that VASP finds in r²SCAN, since our DFT code can't add it with our PAW files that hold 4f electrons in the core."], "caution": "Some of these results are doubtful; see the notes after them.", "values": {"host_band_gap_eV": 5.71, "stable_charges": [0, -1, -2], "further_charges_may_be_stable": true, "transition_levels": [{"charges": "0/-1", "above_valence_band_eV": null, "below_conduction_band_eV": null}, {"charges": "-1/-2", "above_valence_band_eV": 1.57, "below_conduction_band_eV": 4.13, "kind": "hole localised at the defect"}], "formation_energy_with_fermi_level_at_valence_band_top_eV": {"0": 4.13, "-1": 4.34, "-2": 5.92}, "formation_energy_with_fermi_level_in_mid_gap_eV": 0.21, "growth_for_these_energies": {"favours_the_defect": "most", "chemical_potentials_from_elements_at_0_K_eV": {"Tb": -8.13, "Ta": -8.9}, "in_equilibrium_with": ["O₂ gas at 1000 K and 1 bar", "solid Tb₃TaO₇ (structure by analogy)"]}, "opposite_growth": {"chemical_potentials_from_elements_at_0_K_eV": {"Tb": -4.1, "Ta": -0.07}, "in_equilibrium_with": ["solid TbTa₃O₉ (structure by analogy)", "solid Ta₄O₅ (structure by analogy)"], "adds_to_formation_energy_eV": 4.8}, "unpaired_electrons_outside_4f_shells": {"0": 0, "-1": 1, "-2": 0}, "capture_of_a_carrier": {"charge_before": -1, "captures": "electron", "zero_phonon_line_eV": 4.13, "relaxation_energy_eV": 1.08, "mean_phonon_energy_meV": 47, "huang_rhys_factor": 22.7, "classical_barrier_to_nonradiative_capture_eV": 2.16, "emission_peak_if_radiative_eV": 3.05, "emission_width_at_300_K_eV": 0.63}}, "structure": {"cell": {"a": 7.01, "b": 10.995, "c": 5.07, "beta": 130.61}, "sites": [["Tb", "4e", 0, 0.1313, 0.25], ["Ta", "4e", 0, 0.6017, 0.25], ["O", "8f", 0.1564, 0.2905, 0.6602], ["O", "8f", 0.2421, 0.4686, 0.21]], "relaxed_in": "r²SCAN", "starting_structure": "a calculated one from the Materials Project"}, "ground_state": {"method": "r²SCAN", "program": "our DFT code", "energy_above_hull_meV_per_atom": 0, "magnetic_order_without_4f_moments": "none"}, "notes_on_the_results": {"notes": ["Aligned by the mean electrostatic potential, HSE06's valence-band top lies 0.71 eV below r²SCAN's, and its conduction-band bottom 0.35 eV above r²SCAN's, whose gap is 4.64 eV with the supercell's settings. These values leave out spin–orbit coupling, which narrows the ground state's gap by 0.04 eV. The 4f electrons of Tb are held in the core, so any band edge, level or trapping that they would bring is left out. Unless it is said below, a deep level stays put while those edges move, so its depth changes by that edge's shift.", "The level (0/−1) isn't settled, since if the localised hole comes out too deep, it comes out too near the valence band. The crossing (0/−2) doesn't depend on that, and lies 0.89 eV above the valence-band top. At the level (−1/−2) the hole is localised on a single O (one with 1 Ta and 3 Tb neighbours). Its energy is taken from the orbital that it empties, in the distorted cell with that orbital filled, since r²SCAN would spread it out, and moves with the valence-band top from r²SCAN to HSE06.", "At a charge of −2, it has 6 O at 2.10 to 2.54 Å, where Ta had 6 O at 1.86 to 2.35 Å. At a charge of 0, it has 6 O at 2.14 to 2.27 Å, where Ta had 6 O at 1.86 to 2.35 Å, and 2 O atoms have moved 1.0 Å off their sites, and two O have formed a bond of 1.51 Å. At a charge of −1 the defect has the localised hole. 69% of its orbital is on one O, with 8% on another O nearby. The first O's 3 bonds to Tb, of 2.10 to 2.19 Å, lengthen by 0.09 Å, and its bond to Ta, of 2.79 Å, lengthens by 0.17 Å. Farther out, one O at 2.66 Å moves most, by 0.19 Å.", "At a charge of −1 the defect can capture an electron from the conduction-band bottom, which frees 4.13 eV. The atoms then move, by 3.2 amu^½ Å in mass-weighted distance, and give 1.08 eV to phonons, so the emission peaks at 3.05 eV. Of that relaxation, 0.34 eV is the correction for the cell's size, mostly for the ions' polarisation beyond it. The motion and its forces are only those within the cell. By the forces that set off that motion, the phonons' mean energy is 47 meV, and so the Huang–Rhys factor is 23. That makes the band 0.53 eV wide at half its height in the cold, and 0.63 eV at 300 K. The two states' parabolas cross 2.2 eV up, which is the classical barrier to capture without light. Any error in HSE06's gap passes into these energies. Stiff modes rule the phonons' mean energy, so the Huang–Rhys factor is a lower bound. This isn't the light of a transition within Tb's own d or f shells, which wasn't calculated. The electron is taken from its band's edge, though by this method it first traps itself in this crystal, by 0.62 eV, which would lower the zero-phonon line by as much. In our tests in GaN, this method's emission peaks were 0.15 to 0.9 eV too low.", "A real Tb ion may take a hole itself, and turn tetravalent, so a state or level that has holes on other atoms may not be real. No run was made at a positive charge, since the search stops where PBEsol shows no level of the defect's own for more holes, so such a state isn't ruled out.", "By this method a hole also traps itself in the perfect crystal, by 0.45 eV, so no more than the rest of its depth binds it to the defect.", "These numbers aren't settled, and are only for information. Counted from the valence-band top, the runs put the level (0/−1) at 0.21 eV.", "O₂ is taken as no richer than at 1000 K and 1 bar, and all else is at 0 K. With the Fermi level less than 2.75 eV below the conduction-band bottom its energy is below zero, so it would form until it had pushed the Fermi level back.", "Another form of this crystal is 4 meV per atom lower, so this one may be unstable to a distortion that this supercell can't hold."]}, "run_times": {"this_property": ["Our DFT code, r²SCAN single point (12 atoms, 75 k-points): 6 s on 4 vCPUs (AMD EPYC).", "Our DFT code, HSE06 single point with band energies (12 atoms, 45 k-points, bands at 5 k-points): 50 s on 16 vCPUs (AMD EPYC).", "Our DFT code, r²SCAN single point with band energies (12 atoms, 128 k-points, bands at 4 k-points): 6 s on 4 vCPUs (AMD EPYC).", "Our DFT code, r²SCAN DFPT Γ-point phonons, permittivity and Born charges with their ground state (12 atoms, 75 k-points, 144-point k-mesh for the field's response in a reduced basis, 672-point k-mesh for the sum of the electric susceptibility): 3.7 min on 16 vCPUs (AMD EPYC).", "pydefect, finite-size charge corrections, 15 runs: 2 s each on 4 vCPUs, summing to 30 s.", "Its runs, timed or not, include those on the perfect crystal, and any on an element, but not those behind its hull of competing phases."]}}